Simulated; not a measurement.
{"material": "Fm-3m Co(110) on P2₁/m Ir₄Si₅(100)", "family": "joints between two conductors", "design": {"substrate": "Ir4Si5", "film": "Co Fm-3m", "fit": 1}, "method": "One abrupt interface between two stoichiometric slabs in vacuum, at 0 K, with the film strained to the substrate. Indices are on the axes of each space group's standard setting. Each crystal was relaxed beforehand in r²SCAN+rVV10 in VASP. The learned potential PET-MAD ranked its faces and endings, and with D3 chose the arrangement, and but for magnetic metals and some other magnets set the film's thinning and inner displacements and each slab's far face, which DFT holds as they are. r²SCAN+rVV10 in our DFT code (PAW, 480 eV, dipole correction) relaxed up to 6 Å on each side of the interface, and the same atoms of each slab alone, for up to three pairs of endings. The values are those of the pair with the highest work of separation less the cost of its two cuts, which is the potential's less what the bare slabs gain in DFT.", "check_against_measurements": {"summary": "The works were compared with published values for 30 pairs. The 6 pairs of solid elements, whose values rest on estimated surface energies, were 0.27 J/m² off (root mean square), but the 24 of a metal on a carbide, nitride or boride, mostly measured as liquid drops and then raised by 28% (the median by which the solid metals' calculated surface energies exceed their liquids' measured surface tensions), were 1.3 J/m² too high on average, and their differences hardly beat predicting none (1.15 against 1.26 J/m²). The work functions of 41 faces, nearly all of elements, were 0.31 eV off, and 0.11 eV too low on average. Works between other compounds, and the distance, are unchecked. About a fifth of the library was added after this comparison: most of its magnets, ordered alloys and semimetals, every crystal of over 24 atoms, and those with Pr, Nd or a noble gas.", "properties": {"work of separation": {"bar": "missed, with an error in a change of 1.18 J/m², against a bar of 0.45 and 1.44 for predicting no change", "least_change_taken_as_resolved": "1.45 J/m²"}, "contact potential": {"bar": "missed, with an error in a change of 0.41 eV, against a bar of 0.30 and 0.82 for predicting no change", "least_change_taken_as_resolved": "0.45 eV"}}}, "warnings": ["Nothing tests how far the two crystals would react in time, or whether this interface could be grown. Other faces, endings or oxygen contents can give very different values."], "substrate": {"formula": "Ir4Si5", "space_group": "P2_1/m", "lattice_lengths_A": [5.893, 3.611, 12.346], "face": "(100)", "cells_in_the_ending": 1, "outer_planes_before_relaxing": "Si, IrSi at 0.8 Å, Ir at 1.4 Å, Ir₂ at 1.9 Å", "on_the_relaxed_bare_face": "each element's outermost atom lies at a depth of 0.0 Å for Si and 0.4 Å for Ir", "bare_work_function_eV": 4.7}, "film": {"formula": "Co", "space_group": "Fm-3m", "lattice_lengths_A": [3.502, 3.502, 3.502], "face": "(110)", "cells_in_the_ending": 1, "outer_planes_before_relaxing": "Co, Co at 1.2 Å, Co at 2.5 Å", "note": "The lattice lengths are the unstrained crystal's, and the bare levels the strained film's.", "bare_work_function_eV": 4.55}, "fit": "5 cells of Co(110) on 1 of Ir₄Si₅(100), with [001] along [010], in 44.6 Å² and 86 atoms; the film is strained by +3.1% and −0.3% in the plane and −1.6% along its normal", "values": {"work_of_separation_J_per_m2": 3.47, "shortest_distance_across_A": 2.23, "contact_potential_eV": -0.15}, "standard_errors": {}, "definitions": {"work_of_separation_J_per_m2": "The energy to part the interface into two relaxed slabs, with the film still strained.", "shortest_distance_across_A": "The shortest distance between an atom of the substrate and one of the film.", "contact_potential_eV": "The film's work function less the substrate's, on the bare faces that join."}, "search": ["the learned potential PET-MAD, with D3's dispersion, relaxed 32 placings, and has a work of separation of 4.00 J/m² for this one", "Ir₄Si₅ ends, before relaxing and in one cell of its face, in Si, IrSi at 0.8 Å, Ir at 1.4 Å, Ir₂ at 1.9 Å", "the potential has no spin, and was given Ni in place of Co", "in the search, ferromagnetic Co kept its bulk's structure throughout"], "other_endings": [], "bonding": "shortest distance across 2.23 Å (Co–Si, the film's atom first); contacts within 1.17 times their covalent radii and 0.7 Å of both atoms' shortest: Co–Si 17.9 per nm² at 2.23–2.75 Å, Co–Ir 15.7 per nm² at 2.36–2.81 Å", "structure": {"cell_A": [[3.611, 0.0, 0.0], [0.0, 12.346, 0.0], [0.0, 0.0, 38.4]], "symbols": "Si Ir Si Ir Ir Ir Si Si Si Si Si Si Ir Ir Ir Si Ir Si Si Ir Si Ir Ir Ir Si Si Si Si Si Si Ir Ir Ir Si Ir Si Co Co Co Co Co Co Co Co Co Co Co Co Co Co Co Co Co Co Co Co Co Co Co Co Co Co Co Co Co Co Co Co Co Co Co Co Co Co Co Co Co Co Co Co Co Co Co Co Co Co", "substrate_atoms": 36, "positions_from_the_learned_potential_A": [[0.9, 3.71, 7.56], [2.71, 5.27, 7.99], [0.9, 9.15, 8.17], [2.71, 2.44, 8.83], [2.71, 10.74, 9.05], [2.71, 7.92, 8.96], [0.9, 6.22, 9.29], [2.71, 4.37, 10.09], [2.71, 0.53, 10.21], [0.9, 2.47, 10.4], [0.9, 11.12, 10.42], [2.71, 9.22, 11.01], [0.9, 7.5, 11.33], [0.9, 4.7, 11.45], [0.9, 0.6, 11.96], [2.71, 6.4, 12.48], [0.9, 10.07, 12.5], [0.9, 2.8, 12.95], [2.71, 11.65, 13.22], [2.72, 4.3, 13.84], [0.88, 7.98, 13.74], [2.74, 1.48, 14.34], [2.67, 9.7, 14.66], [2.68, 6.85, 14.85], [0.93, 5.08, 15.33], [2.76, 3.29, 16.01], [2.74, 11.91, 15.77], [0.95, 1.52, 16.03], [0.86, 10.08, 16.01], [2.44, 8.23, 16.71], [1.04, 6.33, 17.36], [0.97, 3.53, 17.43], [0.96, 11.97, 17.35], [2.88, 6.03, 18.86], [0.58, 8.94, 17.94], [2.88, 11.14, 18.9], [2.95, 6.29, 30.84], [1.15, 5.06, 29.62], [2.95, 6.29, 28.4], [1.15, 5.06, 27.18], [2.95, 6.29, 25.96], [1.15, 5.06, 24.75], [2.95, 6.29, 23.53], [1.15, 5.06, 22.31], [2.95, 6.29, 21.09], [1.15, 5.06, 19.87], [2.95, 8.76, 30.84], [1.15, 7.53, 29.62], [2.95, 8.76, 28.4], [1.15, 7.53, 27.18], [2.95, 8.76, 25.96], [1.15, 7.53, 24.75], [2.95, 8.76, 23.53], [1.15, 7.53, 22.31], [2.95, 8.76, 21.09], [1.15, 7.53, 19.87], [2.95, 11.23, 30.84], [1.15, 9.99, 29.62], [2.95, 11.23, 28.4], [1.15, 9.99, 27.18], [2.95, 11.23, 25.96], [1.15, 9.99, 24.75], [2.95, 11.23, 23.53], [1.15, 9.99, 22.31], [2.95, 11.23, 21.09], [1.15, 9.99, 19.87], [2.95, 1.35, 30.84], [1.15, 0.12, 29.62], [2.95, 1.35, 28.4], [1.15, 0.12, 27.18], [2.95, 1.35, 25.96], [1.15, 0.12, 24.75], [2.95, 1.35, 23.53], [1.15, 0.12, 22.31], [2.95, 1.35, 21.09], [1.15, 0.12, 19.87], [2.95, 3.82, 30.84], [1.15, 2.59, 29.62], [2.95, 3.82, 28.4], [1.15, 2.59, 27.18], [2.95, 3.82, 25.96], [1.15, 2.59, 24.75], [2.95, 3.82, 23.53], [1.15, 2.59, 22.31], [2.95, 3.82, 21.09], [1.15, 2.59, 19.87]], "relaxed_positions_A": [[0.9, 3.71, 7.56], [2.71, 5.27, 7.99], [0.9, 9.15, 8.17], [2.71, 2.44, 8.83], [2.71, 10.74, 9.05], [2.71, 7.92, 8.96], [0.9, 6.22, 9.29], [2.71, 4.37, 10.09], [2.71, 0.53, 10.21], [0.9, 2.47, 10.4], [0.9, 11.12, 10.42], [2.71, 9.22, 11.01], [0.9, 7.5, 11.33], [0.9, 4.7, 11.45], [0.9, 0.6, 11.96], [2.71, 6.4, 12.48], [0.9, 10.07, 12.5], [0.9, 2.8, 12.95], [2.71, 11.63, 13.24], [2.71, 4.34, 13.8], [0.9, 7.99, 13.75], [2.73, 1.49, 14.31], [2.71, 9.73, 14.73], [2.71, 6.9, 14.9], [0.92, 5.16, 15.28], [2.74, 3.32, 15.92], [2.75, 11.94, 15.8], [0.94, 1.54, 16.0], [0.91, 10.1, 16.07], [2.63, 8.23, 16.85], [0.96, 6.42, 17.36], [0.93, 3.62, 17.34], [0.96, 12.02, 17.4], [2.79, 5.27, 18.44], [0.79, 9.07, 18.11], [2.86, 11.1, 18.92], [2.92, 6.27, 30.85], [1.12, 5.04, 29.63], [2.92, 6.27, 28.41], [1.12, 5.04, 27.19], [2.92, 6.27, 25.97], [1.12, 5.03, 24.71], [2.92, 6.25, 23.47], [1.1, 5.0, 22.22], [2.9, 6.22, 21.02], [1.02, 5.01, 19.77], [2.92, 8.74, 30.85], [1.12, 7.5, 29.63], [2.92, 8.74, 28.41], [1.12, 7.5, 27.19], [2.92, 8.74, 25.97], [1.12, 7.49, 24.74], [2.93, 8.71, 23.54], [1.11, 7.49, 22.3], [2.94, 8.72, 21.06], [1.13, 7.45, 19.94], [2.92, 11.21, 30.85], [1.12, 9.97, 29.63], [2.92, 11.21, 28.41], [1.12, 9.97, 27.19], [2.92, 11.21, 25.97], [1.12, 9.96, 24.81], [2.93, 11.2, 23.61], [1.12, 9.95, 22.45], [2.93, 11.22, 21.27], [1.14, 10.13, 20.18], [2.92, 1.33, 30.85], [1.12, 0.1, 29.63], [2.92, 1.33, 28.41], [1.12, 0.1, 27.19], [2.92, 1.33, 25.97], [1.12, 0.11, 24.76], [2.92, 1.33, 23.49], [1.12, 0.08, 22.35], [2.92, 1.31, 21.02], [1.11, 0.21, 19.94], [2.92, 3.8, 30.85], [1.12, 2.57, 29.63], [2.92, 3.8, 28.41], [1.12, 2.57, 27.19], [2.92, 3.8, 25.97], [1.12, 2.57, 24.7], [2.92, 3.79, 23.42], [1.1, 2.55, 22.2], [2.88, 3.75, 20.9], [1.08, 2.57, 19.7]], "largest_force_eV_per_A": 0.069}, "run_times": ["structure search with the learned potential PET-MAD and D3 (86 atoms): 127 s on 16 vCPUs (AMD EPYC).", "r²SCAN+rVV10 relaxation of a slab in our DFT code, 3 runs (36 to 86 atoms): 46 to 1,465 s each on 16 vCPUs (AMD EPYC).", "r²SCAN+rVV10 single point of a slab in our DFT code (86 atoms): 331 s on 60 vCPUs (AMD EPYC).", "r²SCAN+rVV10 single point of a slab in our DFT code, 2 runs (36 to 50 atoms): 65 to 264 s each on 16 vCPUs (AMD EPYC, Intel Xeon)."]}